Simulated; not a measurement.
{"formula": "ScSbSe3", "space_group": "R3m", "property": "point defect", "of": {"defect": "Sb on Se's site", "site": ["Se", "3a", 0, 0, 0.8157]}, "method": {"name": "r²SCAN+rVV10 supercell at one k-point, searched from several starting structures in PBEsol, corrected for its size, and set against HSE06's band edges", "program": "VASP 6.6.1, with our DFT code for the band edges and the permittivity, and pydefect 0.10.1 for the correction"}, "notes": ["Only the nearest neighbours are listed, so longer bonds may be left out.", "The remaining notes are on the crystal's structure and ground state.", "Without spin–orbit coupling, a narrow gap in r²SCAN+rVV10 of a compound of Sb, Te, Hg or Tl can be too wide as well as too narrow.", "With spin–orbit coupling a gap in r²SCAN+rVV10 is usually too narrow, so it needn't be nearer the real one than the gap without."], "caution": "Some of these results are doubtful; see the notes after them.", "structure": {"cell": {"a": 3.935, "c": 28.501}, "sites": [["Sc", "3a", 0, 0, 0], ["Sb", "3a", 0, 0, 0.2031], ["Se", "3a", 0, 0, 0.38], ["Se", "3a", 0, 0, 0.6077], ["Se", "3a", 0, 0, 0.8157]], "relaxed_in": "r²SCAN+rVV10", "starting_structure": "a calculated one, made by putting other elements into a structure from the Materials Project or the Crystallography Open Database and relaxing it with the learned potential PET-OMat"}, "values": {"host_band_gap_eV": 1.24, "stable_charges": [0, -1], "transition_levels": [{"charges": "0/-1", "above_valence_band_eV": 0.01, "below_conduction_band_eV": 1.23, "kind": "shallow acceptor"}], "formation_energy_with_fermi_level_at_valence_band_top_eV": {"0": 0.37, "-1": 0.38}, "formation_energy_with_fermi_level_in_mid_gap_eV": -0.24, "growth_for_these_energies": {"favours_the_defect": "most", "chemical_potentials_from_elements_at_0_K_eV": {"Sb": 0.0, "Se": -0.48}, "in_equilibrium_with": ["the phases into which the crystal would decompose, in its place", "elemental Sb", "solid Sb₂Se₃ from the Materials Project"]}, "opposite_growth": {"chemical_potentials_from_elements_at_0_K_eV": {"Sb": -0.71, "Se": -0.01}, "in_equilibrium_with": ["the phases into which the crystal would decompose, in its place", "solid Sb₂Se₃ from the Materials Project", "solid SbSe₂ (structure by analogy)"], "adds_to_formation_energy_eV": 1.18}}, "ground_state": {"method": "r²SCAN+rVV10", "program": "our DFT code", "energy_above_hull_meV_per_atom": 41, "magnetic_order": "none"}, "notes_on_the_results": {"notes": ["Charges from +1 to −1 were calculated, in a supercell of 50 atoms whose images lie 10.4 Å apart. There, at one mean-value k-point, away from Γ, VASP relaxed ten defect structures with PBEsol, and then, with r²SCAN+rVV10, the best at each charge that the defect held. A relaxation stops, often at its first step in the second functional, once it is predicted to gain under 4 meV more in the first or 8 meV in the second, and that gain is counted. One that runs out of steps may have up to 50 meV left. The size correction (after Kumagai and Oba) uses a static permittivity of 12 to 53 by axis. Of three sites it is on the one that is lowest at a charge of −1, by 0.98 and 2.05 eV in PBEsol. Its other charges were started only there, and on another site its levels may differ.", "Aligned by the mean electrostatic potential, HSE06's valence-band top lies 0.09 eV below r²SCAN+rVV10's, and its conduction-band bottom 0.05 eV above r²SCAN+rVV10's, whose gap is 1.10 eV with the supercell's settings. These values leave out spin–orbit coupling, which narrows the ground state's gap by 0.26 eV. Unless it is said below, a deep level stays put while those edges move, so its depth changes by that edge's shift.", "The level (0/−1) is shallow: no deeper state of its hole was found by a search that began in PBEsol, and a hydrogen-like model with a calculated band mass of 0.77 free-electron masses binds it by roughly 0.01 eV.", "At a charge of −1, it has 3 Sb at 2.87 to 2.91 Å and 3 Se at 3.35 to 3.39 Å, where Se had 3 Sb at 2.75 Å, and lies 0.4 Å off the site.", "These energies put the crystal 41 meV per atom above its competing phases of other formulas, so it is taken as level with them, which narrows the chemical potentials' range or fixes them.", "With the Fermi level less than 0.86 eV below the conduction-band bottom its energy is below zero, so it would form until it had pushed the Fermi level back.", "The remaining notes are on the crystal's structure and ground state.", "Another structure of this formula, one from Alexandria in space group P2_1/m, lies 14 meV per atom below the crystal."], "on_the_method": {"known_error": "This sort of defect wasn't checked systematically, but donors' levels deeper than 0.1 eV were 0.4 eV from measured ones on average, and anion vacancies' 0.6 eV; formation energies were 0.5 eV off for Schottky and Frenkel pairs, nearly all in halides, and a like calculation of neutral oxygen vacancies was 0.8 eV off."}}, "run_times": {"this_property": ["Our DFT code, r²SCAN single point, 2 runs (5 atoms): 6 s (100 k-points) and 7 s (392 k-points) on 4 vCPUs (AMD EPYC).", "Our DFT code, r²SCAN single point with band energies, 4 runs (5 atoms, 100 k-points): from 7 s (bands at 60 k-points) to 9 s (bands at 19 k-points) on 4 vCPUs (AMD EPYC), summing to 31 s.", "Our DFT code, HSE06 single point with band energies (5 atoms, 121 k-points, bands at 3 k-points): 56 s on 16 vCPUs (AMD EPYC).", "Our DFT code, r²SCAN single point with band energies (5 atoms, 169 k-points, bands at 4 k-points): 7 s on 4 vCPUs (AMD EPYC).", "Our DFT code, r²SCAN DFPT Γ-point phonons, permittivity and Born charges with their ground state (5 atoms, 242 k-points, further k-points of its own for the field's response): 38 s on 16 vCPUs (AMD EPYC).", "pydefect, finite-size charge corrections, 9 runs: 2 to 3 s each on 4 vCPUs, summing to 21 s.", "Its runs, timed or not, include those on the perfect crystal, and any on an element, but not those behind its hull of competing phases."]}}